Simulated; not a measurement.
{"formula": "SrBi2O6", "space_group": "P-31m", "property": "lattice thermal conductivity", "of": {"temperature_K": 600}, "method": {"name": "the phonons' Boltzmann equation with three-phonon, four-phonon and isotope scattering, and wave-like tunnelling between branches, on forces from r²SCAN", "program": "The DFT code, phono3py 4.13 and FourPhonon 1.3, with our own scripts for the force constants", "known_error": "In our test of r²SCAN near 300 K on 44 crystals that are bonded in three dimensions, it lay typically 13% above single crystals' measured values and 50% above polycrystals', and one in ten was off by a factor of 2."}, "notes": ["The conductivity is a mean over directions, for the perfect lattice as it is at 0 K, whether or not that survives to this temperature.", "The force constants were fitted to the forces in 100 randomly displaced supercells, with Born charges found by perturbation theory with r²SCAN.", "The strongest bonds set the cubic forces' share, which says little of a loosely held atom.", "The carriers' medians are weighted by the heat that each mode carries, and that of the free path needn't be the product of the other two. These medians follow whichever modes still carry the heat, so more scattering can raise them.", "Branches are counted from the lowest at each wavevector.", "The phonons' mesh has 1,331 wavevectors, and a listed mode's share of the heat is that of all its equivalent wavevectors together. The modes nearest Γ also stand for the longer waves that the mesh misses, so their shares, and those of the lowest frequencies, depend on the mesh.", "Tunnelling between branches is in the conductivity, and is left out of the shares of the heat and of the medians. Tunnelling isn't calculated again for any figure in grains, with one isotope or without four-phonon scattering.", "The grains' walls are taken to scatter every phonon.", "Wavevectors q are in the reciprocal axes of the conventional cell.", "The vibrations are calculated without spin–orbit coupling, which can shift them with such heavy atoms.", "The remaining notes are on the crystal's structure and ground state.", "The gap in r²SCAN is typically 20 to 30% too narrow, by our tests."], "caution": "The crystal's structure or ground state is in some doubt; see the notes after the results.", "values": {"conductivity_W_per_m_K": 3.0, "conductivity_by_axis_W_per_m_K": {"a": 3.5, "b": 3.5, "c": 1.8}, "isotopically_pure_conductivity_W_per_m_K": 3.0, "conductivity_in_100_nm_grains_W_per_m_K": 2.3, "lattice_thermal_diffusivity_mm2_per_s": 1.2, "isochoric_heat_capacity_MJ_per_m3_K": 2.43, "heat_carriers": {"median_free_path_nm": 18, "median_speed_km_per_s": 2.2, "median_lifetime_ps": 7.4, "percent_of_heat_capacity_that_carries_half_the_heat": 1.2}, "frequency_below_which_heat_is_carried_cm-1": {"50%": 54, "90%": 190}, "percent_of_heat_by_frequency_cm-1": {"0 to 50": 47, "50 to 100": 35, "100 to 150": 7, "150 to 200": 3, "200 to 250": 3, "250 to 300": 1, "over 300": 5}, "percent_of_heat_by_branch": {"1": 24, "2": 18, "3": 32, "4": 9, "5": 2, "6": 2, "7 to 27": 14}, "modes_that_carry_the_most_heat": [{"branch": 3, "at": "q = (1/11, 0, 0)", "equivalent_wavevectors": 6, "frequency_cm-1": 32, "speed_km_per_s": 5.0, "lifetime_ps": 31, "percent_of_heat": 6.8}, {"branch": 1, "at": "q = (1/11, 0, 1/11)", "equivalent_wavevectors": 12, "frequency_cm-1": 19, "speed_km_per_s": 2.2, "lifetime_ps": 52, "percent_of_heat": 3.7}, {"branch": 3, "at": "q = (1/11, 0, 1/11)", "equivalent_wavevectors": 12, "frequency_cm-1": 37, "speed_km_per_s": 4.5, "lifetime_ps": 11, "percent_of_heat": 3.2}, {"branch": 1, "at": "q = (1/11, 0, 0)", "equivalent_wavevectors": 6, "frequency_cm-1": 13, "speed_km_per_s": 2.0, "lifetime_ps": 92, "percent_of_heat": 3.1}, {"branch": 2, "at": "q = (1/11, 0, 1/11)", "equivalent_wavevectors": 12, "frequency_cm-1": 19, "speed_km_per_s": 2.6, "lifetime_ps": 27, "percent_of_heat": 2.7}, {"branch": 3, "at": "q = (0, 0, 1/11)", "equivalent_wavevectors": 2, "frequency_cm-1": 19, "speed_km_per_s": 3.3, "lifetime_ps": 74, "percent_of_heat": 2.3}, {"branch": 3, "at": "q = (1/11, 1/11, 0)", "equivalent_wavevectors": 6, "frequency_cm-1": 55, "speed_km_per_s": 4.9, "lifetime_ps": 14, "percent_of_heat": 2.1}, {"branch": 3, "at": "q = (2/11, 0, 1/11)", "equivalent_wavevectors": 12, "frequency_cm-1": 64, "speed_km_per_s": 4.4, "lifetime_ps": 8.8, "percent_of_heat": 2.0}], "heat_capacity_weighted_anharmonic_linewidth_percent_of_frequency": 3.0, "cubic_forces_at_classical_thermal_displacements_percent_of_harmonic": 21, "four_phonon_percent_of_heat_carrying_phonons_scattering": 9, "tunnelling_percent_of_conductivity": 8}, "structure": {"cell": {"a": 5.571, "c": 5.369}, "sites": [["Sr", "1a", 0, 0, 0], ["Bi", "2d", "1/3", "2/3", 0.5], ["O", "6k", 0.3706, 0, 0.2831]], "relaxed_in": "r²SCAN", "starting_structure": "a measured one from the Crystallography Open Database"}, "ground_state": {"method": "r²SCAN", "program": "dft", "energy_above_hull_meV_per_atom": 21, "magnetic_order": "none"}, "notes_on_the_results": {"notes": ["The conductivity would be 10% higher without four-phonon scattering, and 1% higher in the relaxation-time approximation.", "Our own correction for the longest sound waves, which phono3py's mesh samples poorly, gives 10% of the conductivity.", "A separate calculation of its harmonic spectrum, by frozen waves, found no imaginary mode at its own wavevectors.", "The remaining notes are on the crystal's structure and ground state.", "Learned potentials relaxed some other structures of this formula and put them higher, and DFT didn't calculate them, so one may still be lower."]}, "run_times": {"this_property": ["Drawing of randomly displaced supercells: 1 s on 4 vCPUs (AMD EPYC).", "r²SCAN single point, 66 runs: from 6 s (45 atoms, 9 k-points) to 18 s (45 atoms, 18 k-points) on 16 vCPUs (AMD EPYC), summing to 11 min.", "r²SCAN single point, 38 runs: from 9 s (27 atoms, 18 k-points) to 26 s (36 atoms, 12 k-points) on 4 vCPUs (AMD EPYC), summing to 9.4 min.", "r²SCAN DFPT permittivity and Born charges with their ground state (9 atoms, 5×5×5 k-mesh, 5×5×5 k-mesh for the density and further k-points of its own for the field's response): 9 s on 16 vCPUs (AMD EPYC).", "phono3py and FourPhonon, phonon Boltzmann transport with three-phonon scattering and randomly sampled four-phonon processes, after a fit of force constants to given forces (9 atoms, 1,331 three-phonon q-points): 4.1 min on 16 vCPUs (AMD EPYC).", "Together these used 4.8 vCPU-hours."]}}